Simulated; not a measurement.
{"material": "amorphous Ta₀.₈Dy₀.₂O₁.₉₇N₀.₂₂ on 4H-SiC", "family": "amorphous insulators on GaN and silicon carbide", "design": {"channel": "4H-SiC", "host": "Ta", "guest": "Dy", "share": 0.2, "nitrogen": 0.1}, "what": "one periodic stack of amorphous Ta₀.₈Dy₀.₂O₁.₉₇N₀.₂₂ and 4H-SiC(0001), with two interfaces", "formula": "Dy6Ta24C120H24N8O69Si120", "method": "Quenched from the melt with the learned potential PET-MAD, and partly relaxed in r²SCAN (our DFT code) with the channel's inner planes held. The barriers use this stack's line-up, HSE06 edges for the channel, and dielectric-dependent PBE0 edges for the vibrating glass. The channel is two mirrored halves, whose backs are capped with hydrogen and face each other across a gap.", "check_against_measurements": {"summary": "Barriers for holes were compared with 18 photoemission values from three groups, mostly of simple oxides on GaN. A change of insulator within one group's values was 0.63 eV off, against 1.03 eV for predicting no change, but among the metal oxides alone it was hardly better than predicting no change. Barriers for electrons failed the same check (1.6 eV off, no better than no change), and oxynitrides, the interface's own dipole and the other properties are unchecked.", "properties": {"barrier for holes": {"bar": "missed, with an error in a change of 0.63 eV, where 0.5 was allowed and predicting no change gives 1.03", "least_change_taken_as_resolved": "0.65 eV"}}, "failed": {"barrier for electrons": "an error in a change of 1.63 eV, against a bar of 0.50 and 1.60 for predicting no change"}}, "known_limit": "Against 12 measured cases on GaN and SiC, ten of this method's conduction edges were within about 0.8 eV, as often high as low. MgO's was about 3 eV too low, and that of an oxide of Al and Ti 1.5 eV too high. So a change in the barrier for electrons between insulators was no better than predicting none. Where our DFT code holds a lanthanide's 4f shell in the core, it uses pslibrary's PAW files with an added f projector. That projector was set by agreement with VASP, so a repeat in VASP isn't wholly independent.", "caveats": ["The learned potential treated Dy as Y. DFT has Dy with its 4f shell in the core, so the edges leave out any 4f levels.", "By our own rule, a cell is partly crystallised if its cations' strongest Bragg peak is over half a perfect crystal's. Glassy ones have 0.15 to 0.4 of it, and some lie between.", "The hybrid's gaps of these glasses can miss those of real films by about 2 eV either way. Silica's is 9.9 eV against a measured 8.9 (Afanas'ev and Stesmans, 2000), and MgO's barriers on GaN are 2.3 eV for holes and 0.1 for electrons, against a measured 1.2 and 2.8 (Supardan and colleagues, 2019)."], "quench_ps": 13.8, "partly_crystallised": false, "strongest_bragg_peak_of_the_cations": 0.272, "barriers_ev": {"electrons": 0.496, "holes": 1.301}, "r2scan_gap_at_one_k_point_ev": 2.717, "largest_force_left_ev_angstrom": 0.044, "structure_from_learned_potential": {"lattice_angstrom": [[9.228, 5.328, 0.0], [-9.228, 5.328, 0.0], [0.0, 0.0, 45.378]], "sites_fractional": [["Si", 0.0012, 0.5, 0.6023], ["Si", 0.1659, 0.8379, 0.6032], ["Si", 0.9967, 0.9996, 0.6034], ["Si", 0.1669, 0.337, 0.6039], ["Si", 0.3337, 0.6693, 0.604], ["Si", 0.3354, 0.1676, 0.6044], ["Si", 0.4942, 0.4991, 0.6052], ["Si", 0.6651, 0.8346, 0.6036], ["Si", 0.497, 0.0008, 0.6048], ["Si", 0.6685, 0.3364, 0.6045], ["Si", 0.8328, 0.6652, 0.6049], ["Si", 0.8328, 0.1657, 0.6037], ["C", 0.167, 0.6695, 0.5905], ["C", 0.3331, 0.0016, 0.5896], ["C", 0.1667, 0.1678, 0.5913], ["C", 0.3321, 0.5022, 0.5898], ["C", 0.4996, 0.8354, 0.5901], ["C", 0.5007, 0.3356, 0.591], ["C", 0.6647, 0.6658, 0.5913], ["C", 0.8316, 0.9998, 0.5895], ["C", 0.6658, 0.1678, 0.5912], ["C", 0.834, 0.5008, 0.5897], ["C", 0.9974, 0.8332, 0.5899], ["C", 0.9989, 0.3324, 0.5898], ["Si", 0.1669, 0.6674, 0.5485], ["Si", 0.3334, 0.0003, 0.5483], ["Si", 0.1668, 0.1669, 0.5489], ["Si", 0.3334, 0.5006, 0.5485], ["Si", 0.4999, 0.8337, 0.5486], ["Si", 0.5003, 0.3339, 0.5489], ["Si", 0.6662, 0.6663, 0.549], ["Si", 0.8328, 0.9998, 0.5482], ["Si", 0.6663, 0.1668, 0.5489], ["Si", 0.8332, 0.5002, 0.5483], ["Si", 0.9992, 0.8331, 0.5484], ["Si", 0.9997, 0.3329, 0.5482], ["C", 0.1667, 0.5, 0.5347], ["C", 0.3333, 0.8333, 0.5347], ["C", 0.1667, 1.0, 0.5347], ["C", 0.3333, 0.3333, 0.5347], ["C", 0.5, 0.6667, 0.5347], ["C", 0.5, 0.1667, 0.5347], ["C", 0.6667, 0.5, 0.5347], ["C", 0.8333, 0.8333, 0.5347], ["C", 0.6667, 1.0, 0.5347], ["C", 0.8333, 0.3333, 0.5347], ["C", 0.0, 0.6667, 0.5347], ["C", 0.0, 0.1667, 0.5347], ["Si", 0.1667, 0.5, 0.4929], ["Si", 0.3333, 0.8333, 0.4929], ["Si", 0.1667, 1.0, 0.4929], ["Si", 0.3333, 0.3333, 0.4929], ["Si", 0.5, 0.6667, 0.4929], ["Si", 0.5, 0.1667, 0.4929], ["Si", 0.6667, 0.5, 0.4929], ["Si", 0.8333, 0.8333, 0.4929], ["Si", 0.6667, 1.0, 0.4929], ["Si", 0.8333, 0.3333, 0.4929], ["Si", 0.0, 0.6667, 0.4929], ["Si", 0.0, 0.1667, 0.4929], ["C", 0.1667, 0.6667, 0.479], ["C", 0.3333, 0.0, 0.479], ["C", 0.1667, 0.1667, 0.479], ["C", 0.3333, 0.5, 0.479], ["C", 0.5, 0.8333, 0.479], ["C", 0.5, 0.3333, 0.479], ["C", 0.6667, 0.6667, 0.479], ["C", 0.8333, 0.0, 0.479], ["C", 0.6667, 0.1667, 0.479], ["C", 0.8333, 0.5, 0.479], ["C", 0.0, 0.8333, 0.479], ["C", 0.0, 0.3333, 0.479], ["Si", 0.1667, 0.6667, 0.4374], ["Si", 0.3333, 0.0, 0.4374], ["Si", 0.1667, 0.1667, 0.4374], ["Si", 0.3333, 0.5, 0.4374], ["Si", 0.5, 0.8333, 0.4374], ["Si", 0.5, 0.3333, 0.4374], ["Si", 0.6667, 0.6667, 0.4374], ["Si", 0.8333, 0.0, 0.4374], ["Si", 0.6667, 0.1667, 0.4374], ["Si", 0.8333, 0.5, 0.4374], ["Si", 0.0, 0.8333, 0.4374], ["Si", 0.0, 0.3333, 0.4374], ["C", 1.0, 0.5, 0.4237], ["C", 0.1667, 0.8333, 0.4237], ["C", 0.0, 0.0, 0.4237], ["C", 0.1667, 0.3333, 0.4237], ["C", 0.3333, 0.6667, 0.4237], ["C", 0.3333, 0.1667, 0.4237], ["C", 0.5, 0.5, 0.4237], ["C", 0.6667, 0.8333, 0.4237], ["C", 0.5, 1.0, 0.4237], ["C", 0.6667, 0.3333, 0.4237], ["C", 0.8333, 0.6667, 0.4237], ["C", 0.8333, 0.1667, 0.4237], ["Si", 1.0, 0.5, 0.382], ["Si", 0.1667, 0.8333, 0.382], ["Si", 0.0, 0.0, 0.382], ["Si", 0.1667, 0.3333, 0.382], ["Si", 0.3333, 0.6667, 0.382], ["Si", 0.3333, 0.1667, 0.382], ["Si", 0.5, 0.5, 0.382], ["Si", 0.6667, 0.8333, 0.382], ["Si", 0.5, 1.0, 0.382], ["Si", 0.6667, 0.3333, 0.382], ["Si", 0.8333, 0.6667, 0.382], ["Si", 0.8333, 0.1667, 0.382], ["C", 0.1667, 0.6667, 0.3681], ["C", 0.3333, 0.0, 0.3681], ["C", 0.1667, 0.1667, 0.3681], ["C", 0.3333, 0.5, 0.3681], ["C", 0.5, 0.8333, 0.3681], ["C", 0.5, 0.3333, 0.3681], ["C", 0.6667, 0.6667, 0.3681], ["C", 0.8333, 0.0, 0.3681], ["C", 0.6667, 0.1667, 0.3681], ["C", 0.8333, 0.5, 0.3681], ["C", 0.0, 0.8333, 0.3681], ["C", 0.0, 0.3333, 0.3681], ["H", 0.1667, 0.6667, 0.3445], ["H", 0.3333, 0.0, 0.3445], ["H", 0.1667, 0.1667, 0.3445], ["H", 0.3333, 0.5, 0.3445], ["H", 0.5, 0.8333, 0.3445], ["H", 0.5, 0.3333, 0.3445], ["H", 0.6667, 0.6667, 0.3445], ["H", 0.8333, 0.0, 0.3445], ["H", 0.6667, 0.1667, 0.3445], ["H", 0.8333, 0.5, 0.3445], ["H", 0.0, 0.8333, 0.3445], ["H", 0.0, 0.3333, 0.3445], ["Si", 0.0024, 0.5019, 0.9986], ["Si", 0.1643, 0.8351, 1.0], ["Si", 0.9968, 0.0009, 0.0003], ["Si", 0.1649, 0.3386, 0.9986], ["Si", 0.3297, 0.6678, 0.9988], ["Si", 0.3292, 0.1692, 0.0026], ["Si", 0.4981, 0.5041, 0.0011], ["Si", 0.6695, 0.8416, 0.9996], ["Si", 0.5006, 0.0095, 0.0001], ["Si", 0.6644, 0.3379, 0.0001], ["Si", 0.8292, 0.6679, 0.9995], ["Si", 0.8358, 0.1741, 0.0005], ["C", 0.1657, 0.6699, 0.0136], ["C", 0.331, 0.0014, 0.0142], ["C", 0.1622, 0.1696, 0.0133], ["C", 0.3316, 0.5027, 0.0137], ["C", 0.4992, 0.8381, 0.0117], ["C", 0.4989, 0.3368, 0.0147], ["C", 0.6663, 0.6721, 0.0137], ["C", 0.8335, 0.0046, 0.0143], ["C", 0.6669, 0.1729, 0.0141], ["C", 0.8333, 0.5029, 0.0122], ["C", 0.9969, 0.8335, 0.0134], ["C", 0.0016, 0.3381, 0.0143], ["Si", 0.1664, 0.667, 0.0551], ["Si", 0.333, 0.9996, 0.0557], ["Si", 0.1652, 0.1675, 0.0554], ["Si", 0.3325, 0.5003, 0.0553], ["Si", 0.4998, 0.834, 0.0547], ["Si", 0.5002, 0.334, 0.0559], ["Si", 0.6669, 0.6681, 0.0555], ["Si", 0.8334, 0.0007, 0.0556], ["Si", 0.6668, 0.168, 0.0555], ["Si", 0.8336, 0.5004, 0.0549], ["Si", 0.9991, 0.8328, 0.0554], ["Si", 0.0007, 0.3344, 0.0554], ["C", 0.1667, 0.5, 0.0692], ["C", 0.3333, 0.8333, 0.0692], ["C", 0.1667, 1.0, 0.0692], ["C", 0.3333, 0.3333, 0.0692], ["C", 0.5, 0.6667, 0.0692], ["C", 0.5, 0.1667, 0.0692], ["C", 0.6667, 0.5, 0.0692], ["C", 0.8333, 0.8333, 0.0692], ["C", 0.6667, 1.0, 0.0692], ["C", 0.8333, 0.3333, 0.0692], ["C", 0.0, 0.6667, 0.0692], ["C", 0.0, 0.1667, 0.0692], ["Si", 0.1667, 0.5, 0.111], ["Si", 0.3333, 0.8333, 0.111], ["Si", 0.1667, 1.0, 0.111], ["Si", 0.3333, 0.3333, 0.111], ["Si", 0.5, 0.6667, 0.111], ["Si", 0.5, 0.1667, 0.111], ["Si", 0.6667, 0.5, 0.111], ["Si", 0.8333, 0.8333, 0.111], ["Si", 0.6667, 1.0, 0.111], ["Si", 0.8333, 0.3333, 0.111], ["Si", 0.0, 0.6667, 0.111], ["Si", 0.0, 0.1667, 0.111], ["C", 0.1667, 0.6667, 0.1249], ["C", 0.3333, 0.0, 0.1249], ["C", 0.1667, 0.1667, 0.1249], ["C", 0.3333, 0.5, 0.1249], ["C", 0.5, 0.8333, 0.1249], ["C", 0.5, 0.3333, 0.1249], ["C", 0.6667, 0.6667, 0.1249], ["C", 0.8333, 0.0, 0.1249], ["C", 0.6667, 0.1667, 0.1249], ["C", 0.8333, 0.5, 0.1249], ["C", 0.0, 0.8333, 0.1249], ["C", 0.0, 0.3333, 0.1249], ["Si", 0.1667, 0.6667, 0.1665], ["Si", 0.3333, 0.0, 0.1665], ["Si", 0.1667, 0.1667, 0.1665], ["Si", 0.3333, 0.5, 0.1665], ["Si", 0.5, 0.8333, 0.1665], ["Si", 0.5, 0.3333, 0.1665], ["Si", 0.6667, 0.6667, 0.1665], ["Si", 0.8333, 0.0, 0.1665], ["Si", 0.6667, 0.1667, 0.1665], ["Si", 0.8333, 0.5, 0.1665], ["Si", 0.0, 0.8333, 0.1665], ["Si", 0.0, 0.3333, 0.1665], ["C", 1.0, 0.5, 0.1802], ["C", 0.1667, 0.8333, 0.1802], ["C", 0.0, 0.0, 0.1802], ["C", 0.1667, 0.3333, 0.1802], ["C", 0.3333, 0.6667, 0.1802], ["C", 0.3333, 0.1667, 0.1802], ["C", 0.5, 0.5, 0.1802], ["C", 0.6667, 0.8333, 0.1802], ["C", 0.5, 1.0, 0.1802], ["C", 0.6667, 0.3333, 0.1802], ["C", 0.8333, 0.6667, 0.1802], ["C", 0.8333, 0.1667, 0.1802], ["Si", 1.0, 0.5, 0.2219], ["Si", 0.1667, 0.8333, 0.2219], ["Si", 0.0, 0.0, 0.2219], ["Si", 0.1667, 0.3333, 0.2219], ["Si", 0.3333, 0.6667, 0.2219], ["Si", 0.3333, 0.1667, 0.2219], ["Si", 0.5, 0.5, 0.2219], ["Si", 0.6667, 0.8333, 0.2219], ["Si", 0.5, 1.0, 0.2219], ["Si", 0.6667, 0.3333, 0.2219], ["Si", 0.8333, 0.6667, 0.2219], ["Si", 0.8333, 0.1667, 0.2219], ["C", 0.1667, 0.6667, 0.2358], ["C", 0.3333, 0.0, 0.2358], ["C", 0.1667, 0.1667, 0.2358], ["C", 0.3333, 0.5, 0.2358], ["C", 0.5, 0.8333, 0.2358], ["C", 0.5, 0.3333, 0.2358], ["C", 0.6667, 0.6667, 0.2358], ["C", 0.8333, 0.0, 0.2358], ["C", 0.6667, 0.1667, 0.2358], ["C", 0.8333, 0.5, 0.2358], ["C", 0.0, 0.8333, 0.2358], ["C", 0.0, 0.3333, 0.2358], ["H", 0.1667, 0.6667, 0.2594], ["H", 0.3333, 0.0, 0.2594], ["H", 0.1667, 0.1667, 0.2594], ["H", 0.3333, 0.5, 0.2594], ["H", 0.5, 0.8333, 0.2594], ["H", 0.5, 0.3333, 0.2594], ["H", 0.6667, 0.6667, 0.2594], ["H", 0.8333, 0.0, 0.2594], ["H", 0.6667, 0.1667, 0.2594], ["H", 0.8333, 0.5, 0.2594], ["H", 0.0, 0.8333, 0.2594], ["H", 0.0, 0.3333, 0.2594], ["N", 0.5013, 0.864, 0.9066], ["Ta", 0.8423, 0.0256, 0.6694], ["N", 0.3559, 0.6595, 0.7985], ["Ta", 0.6425, 0.5198, 0.935], ["O", 0.3492, 0.1641, 0.6402], ["O", 0.0333, 0.5983, 0.8554], ["O", 0.9717, 0.0064, 0.7427], ["Ta", 0.2179, 0.9057, 0.7717], ["N", 0.4803, 0.9893, 0.6425], ["O", 0.9605, 0.8058, 0.9121], ["N", 0.8395, 0.6583, 0.6432], ["O", 0.674, 0.2636, 0.7843], ["O", 0.3481, 0.8718, 0.6914], ["O", 0.2169, 0.8678, 0.8783], ["Ta", 0.4717, 0.8396, 0.6688], ["N", 0.0344, 0.0151, 0.8548], ["O", 0.9887, 0.1473, 0.6943], ["O", 0.5234, 0.538, 0.8692], ["Ta", 0.4265, 0.9689, 0.8877], ["O", 0.1724, 0.3543, 0.6396], ["O", 0.1674, 0.3562, 0.9623], ["O", 0.7926, 0.6357, 0.8404], ["O", 0.8728, 0.1837, 0.8586], ["Ta", 0.8965, 0.9024, 0.7779], ["O", 0.6543, 0.822, 0.7629], ["O", 0.5035, 0.3054, 0.8388], ["Dy", 0.243, 0.168, 0.8238], ["O", 0.0181, 0.5004, 0.9632], ["O", 0.1003, 0.4887, 0.7659], ["O", 0.6922, 0.862, 0.9631], ["O", 0.1599, 0.855, 0.6392], ["O", 0.5875, 1.0, 0.8062], ["O", 0.5386, 0.415, 0.7629], ["O", 0.252, 0.3439, 0.8024], ["O", 0.8369, 0.9776, 0.8098], ["O", 0.4868, 0.1781, 0.6999], ["O", 0.1064, 0.4303, 0.8362], ["O", 0.5119, 0.0428, 0.9641], ["Dy", 0.0373, 0.5566, 0.7253], ["O", 0.999, 0.6774, 0.6874], ["O", 0.6464, 0.3452, 0.9627], ["O", 0.7366, 0.4994, 0.8994], ["O", 0.312, 0.651, 0.9632], ["Dy", 0.6927, 0.0529, 0.9325], ["O", 0.8435, 0.9949, 0.9107], ["O", 0.4552, 0.6545, 0.6857], ["O", 0.5125, 0.0464, 0.853], ["Ta", 0.6142, 0.6024, 0.7507], ["Ta", 0.2562, 0.4612, 0.7715], ["O", 0.5114, 0.5088, 0.9654], ["Ta", 0.5029, 0.8469, 0.7802], ["Ta", 0.0196, 0.8455, 0.6686], ["O", 0.9798, 0.9877, 0.6397], ["Ta", 0.4961, 0.6959, 0.8858], ["O", 0.1827, 0.2967, 0.7454], ["O", 0.3305, 0.1686, 0.9669], ["O", 0.3612, 0.7101, 0.8589], ["O", 0.4783, 0.4983, 0.6412], ["Ta", 0.4718, 0.1859, 0.9398], ["O", 0.9835, 0.9797, 0.964], ["N", 0.0736, 0.9453, 0.7968], ["Dy", 0.0274, 0.8003, 0.8428], ["O", 0.3332, 0.5534, 0.9101], ["O", 0.6638, 0.8407, 0.6403], ["O", 0.0007, 0.4917, 0.6389], ["O", 0.1605, 0.5003, 0.6946], ["O", 0.4218, 0.58, 0.7474], ["N", 0.4051, 0.925, 0.7588], ["O", 0.6612, 0.9604, 0.6881], ["O", 0.1562, 0.8384, 0.9636], ["O", 0.4793, 0.3441, 0.9201], ["Ta", 0.2226, 0.6374, 0.8291], ["O", 0.2557, 0.081, 0.747], ["O", 0.6909, 0.3522, 0.6408], ["O", 0.2843, 0.3176, 0.6937], ["O", 0.58, 0.1506, 0.9084], ["O", 0.3915, 0.1071, 0.8001], ["Ta", 0.1432, 0.1436, 0.7199], ["O", 0.0173, 0.3971, 0.9021], ["Ta", 0.6588, 0.477, 0.86], ["Ta", 0.8537, 0.0006, 0.8515], ["O", 0.3382, 0.6743, 0.6403], ["O", 0.678, 0.8326, 0.865], ["O", 0.3171, 0.0182, 0.9202], ["O", 0.8392, 0.1526, 0.6398], ["O", 0.1883, 0.7829, 0.8114], ["Ta", 0.8416, 0.8617, 0.9356], ["O", 0.8558, 0.8578, 0.6852], ["O", 0.7559, 0.3479, 0.8489], ["O", 0.8388, 0.4088, 0.6992], ["O", 0.8087, 0.6604, 0.9622], ["N", 0.1707, 0.0074, 0.6897], ["Ta", 0.1403, 0.8258, 0.9218], ["O", 0.0907, 0.7587, 0.7488], ["O", 0.6711, 0.5888, 0.7138], ["O", 0.7997, 0.699, 0.7722], ["Dy", 0.5025, 0.2002, 0.7495], ["Ta", 0.284, 0.467, 0.6729], ["Ta", 0.9529, 0.393, 0.8635], ["O", 0.8363, 0.1795, 0.9654], ["Ta", 0.8587, 0.4918, 0.6629], ["O", 0.6538, 0.6897, 0.9185], ["Ta", 0.5802, 0.184, 0.8188], ["Ta", 0.3646, 0.0543, 0.6725], ["O", 0.1491, 0.6638, 0.9181], ["Ta", 0.17, 0.5023, 0.936], ["Dy", 0.6518, 0.6561, 0.6703]]}, "structure_after_r2scan": {"lattice_angstrom": [[9.228, 5.328, 0.0], [-9.228, 5.328, 0.0], [0.0, 0.0, 45.378]], "sites_fractional": [["Si", 0.0017, 0.4977, 0.6023], ["Si", 0.1668, 0.8362, 0.6032], ["Si", 0.9978, 0.9977, 0.6036], ["Si", 0.1676, 0.335, 0.6038], ["Si", 0.3346, 0.6673, 0.604], ["Si", 0.3367, 0.1656, 0.6046], ["Si", 0.4944, 0.4968, 0.605], ["Si", 0.6662, 0.8327, 0.6038], ["Si", 0.4978, 0.9984, 0.6049], ["Si", 0.6694, 0.3345, 0.6045], ["Si", 0.8342, 0.6628, 0.6049], ["Si", 0.8343, 0.1638, 0.604], ["C", 0.1676, 0.6678, 0.5907], ["C", 0.3338, 0.9999, 0.5896], ["C", 0.1677, 0.166, 0.5915], ["C", 0.3326, 0.5005, 0.5897], ["C", 0.5006, 0.8335, 0.5902], ["C", 0.5015, 0.3338, 0.591], ["C", 0.6657, 0.6641, 0.5915], ["C", 0.8327, 0.9982, 0.5897], ["C", 0.667, 0.166, 0.5914], ["C", 0.8347, 0.4987, 0.5896], ["C", 0.9983, 0.8318, 0.59], ["C", 0.9996, 0.3306, 0.5898], ["Si", 0.167, 0.6671, 0.5486], ["Si", 0.3336, 0.0, 0.5484], ["Si", 0.167, 0.1665, 0.549], ["Si", 0.3334, 0.5003, 0.5485], ["Si", 0.5001, 0.8334, 0.5486], ["Si", 0.5004, 0.3335, 0.549], ["Si", 0.6664, 0.666, 0.5491], ["Si", 0.833, 0.9995, 0.5483], ["Si", 0.6665, 0.1665, 0.549], ["Si", 0.8333, 0.4998, 0.5483], ["Si", 0.9993, 0.8328, 0.5485], ["Si", 0.9997, 0.3325, 0.5483], ["C", 0.1667, 0.5, 0.5347], ["C", 0.3333, 0.8333, 0.5347], ["C", 0.1667, 1.0, 0.5347], ["C", 0.3333, 0.3333, 0.5347], ["C", 0.5, 0.6667, 0.5347], ["C", 0.5, 0.1667, 0.5347], ["C", 0.6667, 0.5, 0.5347], ["C", 0.8333, 0.8333, 0.5347], ["C", 0.6667, 1.0, 0.5347], ["C", 0.8333, 0.3333, 0.5347], ["C", 0.0, 0.6667, 0.5347], ["C", 0.0, 0.1667, 0.5347], ["Si", 0.1667, 0.5, 0.4929], ["Si", 0.3333, 0.8333, 0.4929], ["Si", 0.1667, 1.0, 0.4929], ["Si", 0.3333, 0.3333, 0.4929], ["Si", 0.5, 0.6667, 0.4929], ["Si", 0.5, 0.1667, 0.4929], ["Si", 0.6667, 0.5, 0.4929], ["Si", 0.8333, 0.8333, 0.4929], ["Si", 0.6667, 1.0, 0.4929], ["Si", 0.8333, 0.3333, 0.4929], ["Si", 0.0, 0.6667, 0.4929], ["Si", 0.0, 0.1667, 0.4929], ["C", 0.1667, 0.6667, 0.479], ["C", 0.3333, 0.0, 0.479], ["C", 0.1667, 0.1667, 0.479], ["C", 0.3333, 0.5, 0.479], ["C", 0.5, 0.8333, 0.479], ["C", 0.5, 0.3333, 0.479], ["C", 0.6667, 0.6667, 0.479], ["C", 0.8333, 0.0, 0.479], ["C", 0.6667, 0.1667, 0.479], ["C", 0.8333, 0.5, 0.479], ["C", 0.0, 0.8333, 0.479], ["C", 0.0, 0.3333, 0.479], ["Si", 0.1667, 0.6667, 0.4374], ["Si", 0.3333, 0.0, 0.4374], ["Si", 0.1667, 0.1667, 0.4374], ["Si", 0.3333, 0.5, 0.4374], ["Si", 0.5, 0.8333, 0.4374], ["Si", 0.5, 0.3333, 0.4374], ["Si", 0.6667, 0.6667, 0.4374], ["Si", 0.8333, 0.0, 0.4374], ["Si", 0.6667, 0.1667, 0.4374], ["Si", 0.8333, 0.5, 0.4374], ["Si", 0.0, 0.8333, 0.4374], ["Si", 0.0, 0.3333, 0.4374], ["C", 1.0, 0.5, 0.4237], ["C", 0.1667, 0.8333, 0.4237], ["C", 0.0, 0.0, 0.4237], ["C", 0.1667, 0.3333, 0.4237], ["C", 0.3333, 0.6667, 0.4237], ["C", 0.3333, 0.1667, 0.4237], ["C", 0.5, 0.5, 0.4237], ["C", 0.6667, 0.8333, 0.4237], ["C", 0.5, 1.0, 0.4237], ["C", 0.6667, 0.3333, 0.4237], ["C", 0.8333, 0.6667, 0.4237], ["C", 0.8333, 0.1667, 0.4237], ["Si", 1.0, 0.5, 0.382], ["Si", 0.1667, 0.8333, 0.382], ["Si", 0.0, 0.0, 0.382], ["Si", 0.1667, 0.3333, 0.382], ["Si", 0.3333, 0.6667, 0.382], ["Si", 0.3333, 0.1667, 0.382], ["Si", 0.5, 0.5, 0.382], ["Si", 0.6667, 0.8333, 0.382], ["Si", 0.5, 1.0, 0.382], ["Si", 0.6667, 0.3333, 0.382], ["Si", 0.8333, 0.6667, 0.382], ["Si", 0.8333, 0.1667, 0.382], ["C", 0.1667, 0.6667, 0.3681], ["C", 0.3333, 0.0, 0.3681], ["C", 0.1667, 0.1667, 0.3681], ["C", 0.3333, 0.5, 0.3681], ["C", 0.5, 0.8333, 0.3681], ["C", 0.5, 0.3333, 0.3681], ["C", 0.6667, 0.6667, 0.3681], ["C", 0.8333, 0.0, 0.3681], ["C", 0.6667, 0.1667, 0.3681], ["C", 0.8333, 0.5, 0.3681], ["C", 0.0, 0.8333, 0.3681], ["C", 0.0, 0.3333, 0.3681], ["H", 0.1667, 0.6667, 0.3445], ["H", 0.3333, 0.0, 0.3445], ["H", 0.1667, 0.1667, 0.3445], ["H", 0.3333, 0.5, 0.3445], ["H", 0.5, 0.8333, 0.3445], ["H", 0.5, 0.3333, 0.3445], ["H", 0.6667, 0.6667, 0.3445], ["H", 0.8333, 0.0, 0.3445], ["H", 0.6667, 0.1667, 0.3445], ["H", 0.8333, 0.5, 0.3445], ["H", 0.0, 0.8333, 0.3445], ["H", 0.0, 0.3333, 0.3445], ["Si", 0.0031, 0.4985, 0.9986], ["Si", 0.1645, 0.8315, 0.9997], ["Si", 0.997, 0.9974, 0.0002], ["Si", 0.1654, 0.3347, 0.9991], ["Si", 0.3302, 0.6643, 0.9989], ["Si", 0.33, 0.1649, 0.0018], ["Si", 0.4982, 0.5003, 0.0007], ["Si", 0.6699, 0.8381, 0.9996], ["Si", 0.5019, 0.0055, 0.0003], ["Si", 0.6646, 0.3336, 0.0001], ["Si", 0.8294, 0.6641, 0.9996], ["Si", 0.8366, 0.171, 0.0006], ["C", 0.1662, 0.6671, 0.0135], ["C", 0.3316, 0.9981, 0.0139], ["C", 0.1635, 0.1662, 0.013], ["C", 0.3325, 0.4999, 0.0137], ["C", 0.4997, 0.8346, 0.0117], ["C", 0.4987, 0.3332, 0.0143], ["C", 0.6661, 0.6687, 0.0136], ["C", 0.834, 0.0017, 0.0143], ["C", 0.6676, 0.1698, 0.0142], ["C", 0.8337, 0.4995, 0.0122], ["C", 0.9974, 0.8306, 0.0133], ["C", 0.002, 0.3351, 0.0144], ["Si", 0.1665, 0.6665, 0.0551], ["Si", 0.333, 0.999, 0.0555], ["Si", 0.1654, 0.1668, 0.0552], ["Si", 0.3327, 0.4998, 0.0552], ["Si", 0.4998, 0.8333, 0.0547], ["Si", 0.4999, 0.3332, 0.0557], ["Si", 0.6667, 0.6674, 0.0553], ["Si", 0.8336, 0.0002, 0.0555], ["Si", 0.6669, 0.1676, 0.0556], ["Si", 0.8336, 0.4997, 0.0549], ["Si", 0.9991, 0.8323, 0.0553], ["Si", 0.0008, 0.3339, 0.0554], ["C", 0.1667, 0.5, 0.0692], ["C", 0.3333, 0.8333, 0.0692], ["C", 0.1667, 1.0, 0.0692], ["C", 0.3333, 0.3333, 0.0692], ["C", 0.5, 0.6667, 0.0692], ["C", 0.5, 0.1667, 0.0692], ["C", 0.6667, 0.5, 0.0692], ["C", 0.8333, 0.8333, 0.0692], ["C", 0.6667, 1.0, 0.0692], ["C", 0.8333, 0.3333, 0.0692], ["C", 0.0, 0.6667, 0.0692], ["C", 0.0, 0.1667, 0.0692], ["Si", 0.1667, 0.5, 0.111], ["Si", 0.3333, 0.8333, 0.111], ["Si", 0.1667, 1.0, 0.111], ["Si", 0.3333, 0.3333, 0.111], ["Si", 0.5, 0.6667, 0.111], ["Si", 0.5, 0.1667, 0.111], ["Si", 0.6667, 0.5, 0.111], ["Si", 0.8333, 0.8333, 0.111], ["Si", 0.6667, 1.0, 0.111], ["Si", 0.8333, 0.3333, 0.111], ["Si", 0.0, 0.6667, 0.111], ["Si", 0.0, 0.1667, 0.111], ["C", 0.1667, 0.6667, 0.1249], ["C", 0.3333, 0.0, 0.1249], ["C", 0.1667, 0.1667, 0.1249], ["C", 0.3333, 0.5, 0.1249], ["C", 0.5, 0.8333, 0.1249], ["C", 0.5, 0.3333, 0.1249], ["C", 0.6667, 0.6667, 0.1249], ["C", 0.8333, 0.0, 0.1249], ["C", 0.6667, 0.1667, 0.1249], ["C", 0.8333, 0.5, 0.1249], ["C", 0.0, 0.8333, 0.1249], ["C", 0.0, 0.3333, 0.1249], ["Si", 0.1667, 0.6667, 0.1665], ["Si", 0.3333, 0.0, 0.1665], ["Si", 0.1667, 0.1667, 0.1665], ["Si", 0.3333, 0.5, 0.1665], ["Si", 0.5, 0.8333, 0.1665], ["Si", 0.5, 0.3333, 0.1665], ["Si", 0.6667, 0.6667, 0.1665], ["Si", 0.8333, 0.0, 0.1665], ["Si", 0.6667, 0.1667, 0.1665], ["Si", 0.8333, 0.5, 0.1665], ["Si", 0.0, 0.8333, 0.1665], ["Si", 0.0, 0.3333, 0.1665], ["C", 1.0, 0.5, 0.1802], ["C", 0.1667, 0.8333, 0.1802], ["C", 0.0, 0.0, 0.1802], ["C", 0.1667, 0.3333, 0.1802], ["C", 0.3333, 0.6667, 0.1802], ["C", 0.3333, 0.1667, 0.1802], ["C", 0.5, 0.5, 0.1802], ["C", 0.6667, 0.8333, 0.1802], ["C", 0.5, 1.0, 0.1802], ["C", 0.6667, 0.3333, 0.1802], ["C", 0.8333, 0.6667, 0.1802], ["C", 0.8333, 0.1667, 0.1802], ["Si", 1.0, 0.5, 0.2219], ["Si", 0.1667, 0.8333, 0.2219], ["Si", 0.0, 0.0, 0.2219], ["Si", 0.1667, 0.3333, 0.2219], ["Si", 0.3333, 0.6667, 0.2219], ["Si", 0.3333, 0.1667, 0.2219], ["Si", 0.5, 0.5, 0.2219], ["Si", 0.6667, 0.8333, 0.2219], ["Si", 0.5, 1.0, 0.2219], ["Si", 0.6667, 0.3333, 0.2219], ["Si", 0.8333, 0.6667, 0.2219], ["Si", 0.8333, 0.1667, 0.2219], ["C", 0.1667, 0.6667, 0.2358], ["C", 0.3333, 0.0, 0.2358], ["C", 0.1667, 0.1667, 0.2358], ["C", 0.3333, 0.5, 0.2358], ["C", 0.5, 0.8333, 0.2358], ["C", 0.5, 0.3333, 0.2358], ["C", 0.6667, 0.6667, 0.2358], ["C", 0.8333, 0.0, 0.2358], ["C", 0.6667, 0.1667, 0.2358], ["C", 0.8333, 0.5, 0.2358], ["C", 0.0, 0.8333, 0.2358], ["C", 0.0, 0.3333, 0.2358], ["H", 0.1667, 0.6667, 0.2594], ["H", 0.3333, 0.0, 0.2594], ["H", 0.1667, 0.1667, 0.2594], ["H", 0.3333, 0.5, 0.2594], ["H", 0.5, 0.8333, 0.2594], ["H", 0.5, 0.3333, 0.2594], ["H", 0.6667, 0.6667, 0.2594], ["H", 0.8333, 0.0, 0.2594], ["H", 0.6667, 0.1667, 0.2594], ["H", 0.8333, 0.5, 0.2594], ["H", 0.0, 0.8333, 0.2594], ["H", 0.0, 0.3333, 0.2594], ["N", 0.5138, 0.8506, 0.9087], ["Ta", 0.8479, 0.0231, 0.6697], ["N", 0.362, 0.6434, 0.8014], ["Ta", 0.6422, 0.5052, 0.9355], ["O", 0.353, 0.1619, 0.6403], ["O", 0.0338, 0.5819, 0.854], ["O", 0.9825, 0.0047, 0.7442], ["Ta", 0.2253, 0.8919, 0.7721], ["N", 0.482, 0.9843, 0.6426], ["O", 0.9567, 0.7929, 0.9129], ["N", 0.8437, 0.6547, 0.6431], ["O", 0.6814, 0.2447, 0.7846], ["O", 0.3533, 0.8694, 0.6915], ["O", 0.2094, 0.8521, 0.878], ["Ta", 0.4763, 0.8361, 0.6689], ["N", 0.0395, 0.999, 0.8553], ["O", 0.9935, 0.1403, 0.6955], ["O", 0.5275, 0.5246, 0.8696], ["Ta", 0.4215, 0.936, 0.8873], ["O", 0.1726, 0.3501, 0.6395], ["O", 0.1683, 0.3486, 0.9627], ["O", 0.7939, 0.6198, 0.8401], ["O", 0.8846, 0.1738, 0.8576], ["Ta", 0.9023, 0.8916, 0.7782], ["O", 0.6661, 0.8113, 0.7643], ["O", 0.5095, 0.2931, 0.8385], ["Dy", 0.2525, 0.1542, 0.8248], ["O", 0.0195, 0.4954, 0.9631], ["O", 0.1079, 0.4697, 0.7651], ["O", 0.6928, 0.8564, 0.9631], ["O", 0.1621, 0.8524, 0.6394], ["O", 0.5919, 0.9834, 0.8084], ["O", 0.5505, 0.4039, 0.7627], ["O", 0.2568, 0.3277, 0.8034], ["O", 0.8435, 0.9603, 0.8112], ["O", 0.4887, 0.1721, 0.7002], ["O", 0.1305, 0.4268, 0.8405], ["O", 0.5167, 0.0359, 0.9642], ["Dy", 0.0416, 0.5424, 0.7253], ["O", 0.0006, 0.6698, 0.6878], ["O", 0.6475, 0.3368, 0.9624], ["O", 0.7391, 0.4881, 0.9], ["O", 0.314, 0.6451, 0.9632], ["Dy", 0.7001, 0.0488, 0.9322], ["O", 0.8466, 0.9838, 0.9098], ["O", 0.4592, 0.6506, 0.6858], ["O", 0.5089, 0.0364, 0.8543], ["Ta", 0.6249, 0.5919, 0.751], ["Ta", 0.266, 0.4499, 0.773], ["O", 0.5099, 0.5, 0.9649], ["Ta", 0.5107, 0.8303, 0.782], ["Ta", 0.0197, 0.8368, 0.6688], ["O", 0.9808, 0.9833, 0.64], ["Ta", 0.5063, 0.6859, 0.8878], ["O", 0.2084, 0.2906, 0.7458], ["O", 0.3317, 0.1575, 0.9659], ["O", 0.3752, 0.7288, 0.8618], ["O", 0.4785, 0.4948, 0.641], ["Ta", 0.4734, 0.1705, 0.9391], ["O", 0.9832, 0.975, 0.9639], ["N", 0.081, 0.9317, 0.7967], ["Dy", 0.0283, 0.7849, 0.8418], ["O", 0.3329, 0.5409, 0.9099], ["O", 0.666, 0.8371, 0.6406], ["O", 0.0015, 0.4883, 0.6389], ["O", 0.1659, 0.4958, 0.6939], ["O", 0.434, 0.5759, 0.7498], ["N", 0.4123, 0.9043, 0.7602], ["O", 0.6662, 0.9588, 0.6882], ["O", 0.1539, 0.8297, 0.9634], ["O", 0.4817, 0.331, 0.9197], ["Ta", 0.2344, 0.6335, 0.8321], ["O", 0.2629, 0.0643, 0.7469], ["O", 0.6918, 0.35, 0.6409], ["O", 0.2867, 0.3105, 0.6928], ["O", 0.5783, 0.1311, 0.9082], ["O", 0.4012, 0.0963, 0.7997], ["Ta", 0.1502, 0.135, 0.7201], ["O", 0.0171, 0.3853, 0.9031], ["Ta", 0.6616, 0.4627, 0.8603], ["Ta", 0.8606, 0.9865, 0.8531], ["O", 0.3421, 0.6711, 0.6403], ["O", 0.6824, 0.8149, 0.865], ["O", 0.3211, 0.9985, 0.9195], ["O", 0.8429, 0.1501, 0.6402], ["O", 0.1965, 0.7718, 0.8121], ["Ta", 0.8416, 0.8524, 0.936], ["O", 0.8573, 0.8516, 0.6852], ["O", 0.7606, 0.3327, 0.8489], ["O", 0.8432, 0.3999, 0.6993], ["O", 0.8082, 0.6537, 0.9624], ["N", 0.1728, 0.0008, 0.6897], ["Ta", 0.1381, 0.8141, 0.9215], ["O", 0.1003, 0.7447, 0.7491], ["O", 0.6739, 0.58, 0.7132], ["O", 0.8127, 0.6885, 0.7713], ["Dy", 0.5089, 0.1867, 0.7503], ["Ta", 0.2894, 0.4616, 0.6722], ["Ta", 0.9613, 0.3798, 0.8639], ["O", 0.8389, 0.1762, 0.9656], ["Ta", 0.8603, 0.4858, 0.6632], ["O", 0.6539, 0.6782, 0.9188], ["Ta", 0.5895, 0.1709, 0.8195], ["Ta", 0.3674, 0.0503, 0.6725], ["O", 0.156, 0.6567, 0.9178], ["Ta", 0.1732, 0.4949, 0.9366], ["Dy", 0.6543, 0.6516, 0.6702]]}, "definitions": "The barrier for holes is the channel's valence edge less the insulator's, and that for electrons is the insulator's conduction edge less the channel's. By our own rule, the glass's valence edge passes over one filled level for every 20 anions, which in oxides usually puts it 0.2 to 0.7 eV under the highest, and with nitrogen can put it further. Its conduction edge passes over up to as many empty levels that are spread over fewer than ten atoms.", "run_times": ["r²SCAN and HSE06 on the channel's crystal in our DFT code (8 atoms): 8 s on 16 vCPUs (Intel Xeon).", "melt, quench and vibrations of the glass with PET-MAD, 6 runs (99 atoms): 1,376 to 2,006 s each on 4 vCPUs (AMD EPYC).", "r²SCAN relaxation of the glass in our DFT code, 6 runs (99 atoms): 185 to 943 s each on 16 vCPUs (Intel Xeon).", "levels of the glass in our DFT code, once with HSE06 and twice with dielectric-dependent PBE0, 6 runs (99 atoms): 320 to 649 s each on 16 vCPUs (Intel Xeon).", "melt and quench of the insulator on the channel with PET-MAD, 10 runs (275 atoms): 1,006 to 1,798 s each on 16 vCPUs (AMD EPYC).", "r²SCAN relaxation of the stack in our DFT code, 10 runs (371 atoms): 267 to 948 s each on 16 vCPUs (AMD EPYC, Intel Xeon)."]}